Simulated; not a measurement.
{"formula": "Y2O3", "space_group": "P2_1/m", "property": "electric field gradients and quadrupole couplings", "method": {"name": "r²SCAN", "program": "dft", "known_error": "In our tests on 74 crystals, 83 quadrupole couplings of various elements lay typically 10% from the measured ones, and within 25% four times in five, though small ones can be far off."}, "notes": ["The gradients are for atoms at rest. Vzz is the tensor's principal value of largest size. A coupling is the size of eQVzz/h, for the isotope's tabulated quadrupole moment Q (Stone, IAEA, INDC(NDS)-0833, 2021). A site's number counts its element's sites in the structure's order.", "The remaining notes are on the crystal's structure and ground state.", "The gap in r²SCAN is typically 20 to 30% too narrow, by our tests."], "caution": "Some of these results are doubtful; see the notes after them.", "structure": {"cell": {"a": 8.542, "b": 3.472, "c": 14.324, "beta": 98.76}, "sites": [["Y", "2e", 0.0051, 0.25, 0.1075], ["Y", "2e", 0.3169, 0.25, 0.492], ["Y", "2e", 0.3191, 0.25, 0.7845], ["Y", "2e", 0.3681, 0.25, 0.0634], ["Y", "2e", 0.6796, 0.25, 0.7192], ["Y", "2e", 0.9554, 0.25, 0.384], ["O", "2e", 0.1264, 0.25, 0.9644], ["O", "2e", 0.1805, 0.25, 0.3147], ["O", "2e", 0.2174, 0.25, 0.6306], ["O", "2e", 0.4678, 0.25, 0.9265], ["O", "2e", 0.4861, 0.25, 0.2286], ["O", "2e", 0.5627, 0.25, 0.571], ["O", "2e", 0.7981, 0.25, 0.8712], ["O", "2e", 0.8454, 0.25, 0.2166], ["O", "2e", 0.8796, 0.25, 0.5315]], "relaxed_in": "r²SCAN", "starting_structure": "a calculated one from the Alexandria database"}, "values": {"sites": {"Y1": {"Vzz_1e21_V_per_m2": 8.35, "asymmetry": 0.01}, "Y2": {"Vzz_1e21_V_per_m2": -6.91, "asymmetry": 0.54}, "Y3": {"Vzz_1e21_V_per_m2": 12.2, "asymmetry": 0.73}, "Y4": {"Vzz_1e21_V_per_m2": -3.55, "asymmetry": 0.54}, "Y5": {"Vzz_1e21_V_per_m2": 8.94, "asymmetry": 0.46}, "Y6": {"Vzz_1e21_V_per_m2": -5.61, "asymmetry": 0.02}, "O1": {"Vzz_1e21_V_per_m2": 0.99, "asymmetry": 0.73, "Vzz_axis": "towards a neighbouring Y", "isotope": "17O", "quadrupole_coupling_size_MHz": 0.61, "highest_NQR_line_MHz": 0.169}, "O2": {"Vzz_1e21_V_per_m2": 2.75, "asymmetry": 0.43, "Vzz_axis": "at 89° to its shortest bond (to Y)", "isotope": "17O", "quadrupole_coupling_size_MHz": 1.7, "highest_NQR_line_MHz": 0.493}, "O3": {"Vzz_1e21_V_per_m2": -1.34, "asymmetry": 0.89, "Vzz_axis": "towards a neighbouring Y", "isotope": "17O", "quadrupole_coupling_size_MHz": 0.832, "highest_NQR_line_MHz": 0.224}, "O4": {"Vzz_1e21_V_per_m2": -1.26, "asymmetry": 0.62, "Vzz_axis": "at 87° to its shortest bond (to Y)", "isotope": "17O", "quadrupole_coupling_size_MHz": 0.777, "highest_NQR_line_MHz": 0.219}, "O5": {"Vzz_1e21_V_per_m2": 1.41, "asymmetry": 0.74, "Vzz_axis": "along b", "isotope": "17O", "quadrupole_coupling_size_MHz": 0.873, "highest_NQR_line_MHz": 0.241}, "O6": {"Vzz_1e21_V_per_m2": -1.5, "asymmetry": 0.1, "Vzz_axis": "at 20° to its shortest bond (to Y)", "isotope": "17O", "quadrupole_coupling_size_MHz": 0.929, "highest_NQR_line_MHz": 0.278}, "O7": {"Vzz_1e21_V_per_m2": -3.62, "asymmetry": 0.29, "Vzz_axis": "towards a neighbouring Y", "isotope": "17O", "quadrupole_coupling_size_MHz": 2.24, "highest_NQR_line_MHz": 0.661}, "O8": {"Vzz_1e21_V_per_m2": -0.81, "asymmetry": 0.73, "Vzz_axis": "at 23° to its shortest bond (to Y)", "isotope": "17O", "quadrupole_coupling_size_MHz": 0.501, "highest_NQR_line_MHz": 0.139}, "O9": {"Vzz_1e21_V_per_m2": -2.62, "asymmetry": 0.25, "Vzz_axis": "at 16° to its shortest bond (to Y)", "isotope": "17O", "quadrupole_coupling_size_MHz": 1.62, "highest_NQR_line_MHz": 0.481}}}, "ground_state": {"method": "r²SCAN", "program": "dft", "energy_above_hull_meV_per_atom": 41, "magnetic_order": "none"}, "notes_on_the_results": {"notes": ["By Löwdin's projections, O2's p orbital along the axis of Vzz holds 1.65 electrons, and the two across it 1.68 each on average; O7's p orbital along the axis of Vzz holds 1.72 electrons, and the two across it 1.66 each on average; O9's p orbital along the axis of Vzz holds 1.71 electrons, and the two across it 1.66 each on average. These counts move charge from anions to cations, so they compare only between sites with like neighbours, and to about 0.03 electron. In our tests an imbalance of under 0.2 electron followed the gradient poorly.", "Where the asymmetry is near 1, Vzz's sign and axis say little.", "The remaining notes are on the crystal's structure and ground state.", "The crystal lies 41 meV per atom above another structure of this formula, a measured one (COD 1513300) in space group Ia-3."]}, "run_times": {"this_property": ["r²SCAN single point with electric field gradients (30 atoms, 108 k-points): 14 s on 16 vCPUs (AMD EPYC).", "r²SCAN single point (30 atoms, 108 k-points): 20 s on 16 vCPUs (AMD EPYC).", "Together these used 9.1 vCPU-minutes."]}}